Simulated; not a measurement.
{"formula": "Sc3Ni6Ge2", "space_group": "Im-3m", "property": "optical response and colour of a metal", "method": {"name": "r²SCAN", "program": "dft", "known_error": "In our tests on 21 metals, its reflectance near 633 nm missed the measured one by 4 percentage points in the median, but by 19 to 28 in copper, TiN and AuAl₂, and in an earlier test by 38 in VN."}, "notes": ["The spectrum is that of independent particles, without local fields or spin–orbit coupling. The free electrons' damping isn't calculated, but taken as 0.1 eV. The transitions between bands are smeared by 0.1 eV, and their lifetimes, which would smooth peaks and dips, are left out.", "A reflectance is a flat surface's at normal incidence, and the colour is that of its mirror reflection in daylight. They and ε are means over polarisations. The film is free-standing and has that mean ε, and the sunlight is AM1.5G. The sphere is far smaller than the wavelength, and a value for a range is a mean over photon energy.", "The lowest plasmon is taken as the first energy at which ε₁ rises through zero with an ε₂ under 2, or under 5 if that zero is sharp. The strongest peak of energy loss can lie far higher. Over 8 eV ε₁ often grazes zero, so the plasmon can be many eV wide, and another zero could have counted. Its energy hasn't been tested against measurement."], "values": {"unscreened_plasma_energy_of_free_electrons_eV": 1.77, "lowest_plasmon_eV": 14.88, "interband_onset_eV": null, "reflectance_percent": {"450 nm": 54, "550 nm": 62, "633 nm": 69, "650 nm": 69}, "permittivity_at_633_nm": {"ε1": -14, "ε2": 30}, "interband_ε2": {"0.5 eV": 93, "0.75 eV": 47, "1 eV": 24, "1.25 eV": 28, "1.5 eV": 40, "2 eV": 27, "3 eV": 11, "5 eV": 6.7}, "plasmonic_quality_−ε1/ε2_at_633_nm": 0.46, "colour_CIELAB": {"L*": 83, "a*": 4, "b*": 8, "C*": 9}, "sunlight_absorbed_by_an_opaque_piece_percent": 39, "daylight_through_a_10_nm_film_percent": 23, "absorption_of_a_small_sphere_in_water_um2_per_um3": {"400 to 700 nm": 17, "700 to 1350 nm": 3.6}, "mean_interband_ε2_from_800_to_2500_nm": 41}, "structure": {"cell": {"a": 8.507}, "sites": [["Sc", "12e", 0.285, 0, 0], ["Ni", "24h", 0, 0.3394, 0.3394], ["Ge", "8c", 0.25, 0.25, 0.25]], "relaxed_in": "r²SCAN", "starting_structure": "a calculated one from the Alexandria database"}, "ground_state": {"method": "r²SCAN", "program": "dft", "energy_above_hull_meV_per_atom": 20, "magnetic_order": "none"}, "notes_on_the_results": {"notes": ["The mean ε₁ first rises through zero at 0.97 eV, but with an ε₂ of 26 that is too damped to count as a plasmon. The lowest zero that is sharp, or has little loss, is the plasmon at 14.88 eV.", "Up to 8 eV, the mean ε₂ of the transitions between bands has a local peak of 42 at 1.7 eV. It is already over 1 at 0.3 eV, the lowest energy that is looked at, so no onset is given. A clear window, in which it stays under 1 just above the plasmon, is looked for only where the plasmon lies under 5 eV.", "The absorption of a small sphere of it in water has no strong, clear peak between 0.5 and 5 eV, but rises to 76 μm² per μm³ by 5 eV. The sphere's plasmon needs ε₁ near −3.5 and a small ε₂."]}, "run_times": {"this_property": ["r²SCAN single point with independent-particle optics (22 atoms, 6×6×6 k-mesh, 355 bands, k·p interpolation between the k-points): 4.7 min on 4 vCPUs (Intel Xeon)."]}}